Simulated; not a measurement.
{"material": "amorphous Zr₉₄Hf₆ oxide", "nominal_atomic_percent": {"Hf": 2.0, "O": 66.67, "Zr": 31.33}, "how_its_cells_were_made": "The learned potential PET-MAD-S 1.6 cooled 6 melts of about 99 atoms (starting temperature 3500 to 4400 K) at 81 to 230 K/ps, with its pressure corrected to DFT's, to 45% of their starting temperature, and then to 300 K in a few ps. VASP, in r²SCAN+rVV10 without spin, then relaxed each glass's atoms and volume at 0 K. Springs kept the hot anions from pairing. So fast a quench leaves more disorder than a real glass has, and the composition may really crystallise or unmix.", "cells": 6, "density": {"method": "The volume that VASP's r²SCAN+rVV10 gave after the learned potential's quench.", "known_error": "It was 4% from the measured density (root mean square) in 45 oxide glasses and dense films.", "g_per_cm3": 5.76}, "thermal_conductivity": {"method": "Calculated by the harmonic theory of Allen and Feldman, in r²SCAN+rVV10 without spin, by our plane-wave PAW DFT code. That relaxed each cell's atoms again at its volume, to 0.003 eV/Å, and found its force constants by perturbation theory, at 500 eV and Γ. They were interpolated to 4×4×4 wavevectors, with the long-ranged forces of the Born charges. A mode's diffusivity sums its couplings to the others by the heat flux, and we gave that sum's delta function a Gaussian's standard deviation of 1.1 to 1.2 meV, which is four spacings of the lower half of the modes. The modes have Bose–Einstein statistics, and the structure is frozen at every temperature. Anharmonicity, the long free paths of sound waves, any electrons' heat and a film's interfaces are left out.", "known_error": "It usually reads low, and it failed its check on films. For about 55 bulk oxide glasses at room temperature, it gave a median 0.8 of the measured value, and 0.65 to 1.1 for eight in ten. About a quarter of those were measured as diffusivities, which we multiplied by our own heat capacities. For 19 oxide and nitride films the median was 0.8 too, but that range was 0.5 to 1.6, and it predicted the changes between one laboratory's films no better than assuming none. In–Zn and In–Ga–Zn oxides read 0.45 to 0.75, and no oxide of Hf or Zr could be checked. Other temperatures are nearly unchecked, and the cold values can be much lower still, as Si₃N₄'s was at 100 K.", "numerical_tests": "In tests on three to fourteen oxide cells each, other k-points, a higher cutoff or HSE06 moved the value at 300 K by under 2%. Twice the atoms moved Al₂O₃'s by 2%, and SiO₂'s by −1 ± 8%. VASP's force constants, with our own sum, agreed within 3% in two cells.", "cautions": ["Some of these results are doubtful; see the notes after them."], "at_300_k_w_per_m_k": 1.05, "its_standard_error_over_the_cells": 0.02, "by_cell_at_300_k_w_per_m_k": {"1": 1.1, "2": 1.07, "3": 1.05, "4": 1.04, "5": 0.982, "6": 1.07}, "thermal_diffusivity_at_300_k_mm2_per_s": 0.413, "by_temperature_w_per_m_k": {"100 K": 0.496, "150 K": 0.714, "200 K": 0.869, "250 K": 0.976, "300 K": 1.05, "400 K": 1.14, "500 K": 1.19, "600 K": 1.22}, "notes_on_the_results": {"cautions": ["In cell 5, some interpolated modes away from Γ are imaginary, and are left out."]}}, "minimum_thermal_conductivity": {"method": "Cahill and Pohl's formula, for comparison, with the speeds of sound from Voigt's averages of VASP's r²SCAN+rVV10 elastic constants. For those a learned potential proposed how the ions follow a strain.", "known_error": "For about 75 oxides and nitrides, the value at 300 K was a median 1.0 times the measured one, and 0.7 to 1.6 for eight in ten. Such cells' Young's moduli average about a fifth under the measured ones, so the speeds are probably a tenth low.", "longitudinal_and_transverse_speeds_km_per_s": [5.84, 3.01], "at_300_k_w_per_m_k": 1.1, "at_high_temperature_w_per_m_k": 1.2}, "thermodynamics": {"method": "Our harmonic sums over the same r²SCAN+rVV10 modes of our DFT code, at constant volume.", "known_error": "They weren't checked against measurements. They leave out anharmonicity, expansion, the glass transition and the configurational entropy.", "heat_capacity_j_per_g_k": {"100 K": 0.168, "150 K": 0.267, "200 K": 0.345, "250 K": 0.401, "300 K": 0.442, "400 K": 0.493, "500 K": 0.521, "600 K": 0.538}, "vibrational_entropy_at_300_k_j_per_k_and_mole_of_atoms": 18.8, "zero_point_energy_mev_per_atom": 68.2}, "vibrations": {"method": "Our sums over the same harmonic r²SCAN+rVV10 modes and Allen–Feldman diffusivities of our DFT code, with the cells pooled. A participation ratio is 1 where all atoms share a mode's energy equally.", "known_error": "They weren't checked against measurements. In four cells of various glasses, VASP's wavenumbers agreed within about 5 cm⁻¹ (root mean square). So small a cell describes the lowest band poorly, and overstates a localised mode's participation ratio.", "columns": ["per cent of the modes", "their mean diffusivity in mm²/s", "per cent of the conductivity at 300 K", "their mean participation ratio at Γ", "per cent of the infrared intensity at Γ, by the Born charges of every cell"], "by_wavenumber_per_cm": {"0 to 50": [1.1, 1.215, 4.2, 0.17, 0.1], "50 to 100": [5.2, 0.65, 10.6, 0.26, 0.7], "100 to 150": [8.6, 0.52, 13.8, 0.31, 1.5], "150 to 200": [9.0, 0.489, 13.3, 0.37, 3.9], "200 to 250": [9.1, 0.449, 11.8, 0.43, 7.4], "250 to 300": [9.2, 0.398, 10.1, 0.45, 11.8], "300 to 350": [8.4, 0.352, 7.8, 0.47, 15.5], "350 to 400": [7.9, 0.335, 6.5, 0.42, 15.5], "400 to 450": [7.9, 0.337, 6.0, 0.41, 15.3], "450 to 500": [8.0, 0.309, 5.2, 0.37, 10.2], "500 to 550": [6.8, 0.29, 3.8, 0.34, 7.0], "550 to 600": [5.6, 0.269, 2.6, 0.31, 4.2], "600 to 650": [3.0, 0.232, 1.1, 0.28, 1.9], "650 to 700": [3.8, 0.28, 1.5, 0.33, 1.8], "700 to 750": [3.5, 0.257, 1.1, 0.23, 1.3], "750 to 800": [2.2, 0.191, 0.5, 0.16, 1.1], "800 to 850": [0.9, 0.109, 0.1, 0.06, 0.6], "850 to 900": [0.1, 0.081, 0.0, 0.02, 0.2]}}, "dielectric_response": {"method": "Perturbation theory in r²SCAN+rVV10 by our DFT code, on a shifted 2×2×2 mesh, with the ions' part from the harmonic modes at Γ. One soft mode can dominate that part in a cell, so these are medians over every cell.", "known_error": "These weren't themselves checked against measurements. In 356 oxide cells both constants were a median 2% above those of a method in VASP, whose static constant erred by about 25% against measured oxides. That one was 1.6 to 1.8 times too high for five of nine films with much La or Zr, and only 0.4 to 0.6 of the four highest measured constants, those of Nb₂O₅, SrTa₂O₆, LaLuO₃ and a bismuth borate.", "electronic_dielectric_constant": 4.77, "static_dielectric_constant": 24.3, "mean_born_charges_e": {"Hf": 5.05, "O": -2.6, "Zr": 5.2}}, "notes_on_the_results": {"remarks": ["1 of the 6 melts showed Bragg peaks at first, and ended amorphous only when cooled again, faster."]}, "run_times": ["r²SCAN+rVV10 relaxation, perturbation theory with a field and Allen–Feldman sums in our DFT code, 6 runs (99 atoms): 457 to 600 s each on 16 vCPUs (AMD EPYC)."]}